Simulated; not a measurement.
{"film": "amorphous In–Ga oxide (In:Ga = 1:1)", "defect": "one added H", "series": "Added H atoms in amorphous In–Ga oxide (In:Ga = 1:1), from site to site", "method": "Plane-wave PAW DFT in our DFT code, at the one k-point (¼, ¼, ¼) and at the film's own fixed lattice. r²SCAN found the structures, with the middle of a smooth cutoff at 330 eV in the searches and then at 540 eV. HSE06, DD-PBE0 and HISS are single points at those structures, at 510 eV. DD-PBE0 has 1/ε∞ = 0.275 of exact exchange, by the film's calculated ε∞, and HISS is a double range-separated hybrid. An even number of electrons was relaxed without spin, and then tested for a lower magnetic state in r²SCAN, but in the hybrids only at saddles with a narrow gap. \"HSE06, relaxed\" is no single point, but has each structure converged again in HSE06. At each charge DFT relaxed starting structures about the site, and for a full shell that stayed there a learned potential proposed more. The lowest form at the site was taken, which needn't be the lowest in the cell. Where hops were searched, it then settled, step by step, into any lower minimum that it reaches with its electrons kept, either over less than 0.2 eV or, if that minimum is no hop away, by a way no higher than its lowest hop. Values are for the settled form unless they say otherwise. H was searched throughout one sphere, of radius 3.5 Å about an O, so its forms lie at different places. At +1 it's a hydroxyl. At −1 it was searched as H⁻ on metal, and separately as a hydroxyl beside two electrons that metals trap within 4.2 Å of the H, and a level takes the lower of those in each method unless it says otherwise. That second search mostly began by drawing two metals together as the O between them made way. It had no learned potential, hops or settling, so how fast its form arises is unknown, and charge 0 wasn't started from it. A hop moves an O or H by over 1.5 Å to another site, or changes what an H is bonded to. It keeps any trapped electrons at every minimum and saddle on its way, and in r²SCAN has a barrier back of at least 0.15 eV. Its barrier is r²SCAN's highest saddle over the start, with no zero-point energy or correction for images. Where it has several, those within 0.1 eV of that one were tested too, and some lower ones, as where its prefactor is large. Its rate adds the waiting time over any of them that lengthens the wait by a quarter or more in some method. An untested one may still be the slowest. A rate is along that one way, and counts no time in any minimum but the start. A hop's end may fall further. A single hop may be undone, so these aren't the activation energies of diffusion. Climbing-image nudged elastic bands (NEBs) ran towards the likeliest neighbouring minima. A saddle was sought at each hump, and any that converged was relaxed down both sides, until saddles, or NEBs with no hump, joined the two ends, or a few rounds had run. The lowest hops found are given, with each sort of end in turn. Rates are from harmonic transition-state theory with quantum modes and no thermal expansion, times Skodje and Truhlar's tunnelling factor for a parabolic barrier. A prefactor is one saddle's rate divided by exp(−barrier/kT), so it includes the zero-point energy, which the barrier leaves out. Every method's rate has r²SCAN's prefactor, in which any other mode within 15 cm⁻¹ of zero counts as 15. The modes are the whole cell's, at the lower cutoff. Structures and charges are r²SCAN's. In, Ga and Zn count as bonded to O within 2.65, 2.35 and 2.5 Å, and to H within 2.45, 2.2 and 2.25. A bond to O is broken or made if it passes that by 0.15 Å on both sides. Coordinates are in Å from the O, the vacant site, the H or the middle of two H.", "film's_making": "The film is modelled by 8 cubic, periodic and stoichiometric cells of 180 atoms, with no surface and no hydrogen of their own. A learned potential cooled each from a melt, at 10 K/ps from 1,900 to 700 K, at no pressure. r²SCAN relaxed the cells to zero pressure, though a cube keeps a shear stress of about 1 GPa, and aged them: it put a vacancy (neutral, and +2) or a proton at each O, or a hydride beside each metal atom, relaxed, undid that and relaxed again, and kept any form that was over 0.04 eV lower with no O–O or metal–metal bond. A wider search can still find lower ones. A sputtered or ALD film isn't made so, and its structure may differ.", "known_errors": "At 34 sites r²SCAN's search was repeated with twice the effort and another seed. Of their 50 lowest barriers, 37 stayed within 0.05 eV. The rest moved by a median of 24%, and three several-fold, mostly as the defect began in another form. At the full cutoff and with opposite finite differences, 12 hops' r²SCAN prefactors moved by 0.08 of a decade (root mean square; 20%), but the harmonic approximation itself wasn't tested. Converged again in cells eight times as large, in r²SCAN at the lower cutoff, 61 barriers moved by 0.10 eV (root mean square; 12% of their mean), and most where the defect rearranges the film widely. Nine more had saddles whose filled level lay over r²SCAN's conduction edge or within 0.3 eV of it, and at least four of those ionised. Even with their electrons kept at the defect, the nine fell by 25% on average (17% in HSE06 at those structures), and two by over 75%. At the same structures, 31 r²SCAN barriers differed in VASP by 0.05 eV (root mean square; 6%). Against the RPA at the same structures, 36 barriers of defects with H were on average 12% lower in r²SCAN, and 7 to 8% in HSE06 and DD-PBE0, while HISS's scattered by 12%. For 24 of bare vacancies, the root mean square difference was 5% in HSE06 and DD-PBE0, 10% in r²SCAN and 14% in HISS. ", "lab_check": "We found no measurement of single hops in a film, or of H⁻'s, so only H⁺'s long-range diffusion was tested. For H⁺ in crystalline In₂O₃, HSE06's diffusivity at 450 °C was 6 times the measured one, within our bar of 30 times, but its activation energy was 44% (0.21 eV) too high, which misses our bar of 25%. In amorphous InGaZnO₄, HSE06's diffusivity (a geometric mean of eight cells) was off from four measured ones by a factor of 12 (from the logarithms' root mean square), within the bar of 30, being about 12 times too low at 100 °C and 19 times too high at 400. Its activation energy was 54% (0.44 eV) over the slope through those four, which misses the bar of 25%, and the other methods' were 46 to 68% over. The search was widened after the first comparison, in which HSE06 had a factor of 14 and 61%. The four are from one study, by way of a later paper's figure, of films rich in H whose ratio we took to be 1:1:1, and don't lie on one line: deuterium's slope up to 200 °C is 0.89 eV, and H's from 300 °C is 1.29. In crystalline ZnO, where we set no bar as measured slopes disagree, HSE06's diffusivity at 300 °C was about 85 times two measured ones, which traps may lower. Models of films' anneals and transistors' drift that were built on like calculations have missed their tests against measurements.", "cell": {"atoms": "In36 Ga36 O108", "side_Å": 13.2, "film's_density_g/cm³": 6.02}, "site": "cell 3, site 111, an O that was chosen at random, apart from its cell's others", "charges": [{"charge": "+1", "start": {"hydrogen_is": "a hydroxyl", "hydrogen": [{"nearest_O_Å": 0.979, "next_O_Å": 1.96, "between_those_O_Å": 2.86, "nearest_O's_metals": "Ga at 1.90 Å (4 O), In at 2.28 Å (6 O), In at 2.56 Å (7 O)", "Bader_charge_e": 0.61}]}, "search": "17 relaxations at neighbouring places, 39 NEBs and 48 saddles", "hops": [{"hop": "the proton moves to another O", "saddles_on_the_way": 2, "at_the_highest": "H turns on its O", "H_moves_Å": [2.14], "film's_change": {"furthest_move": "O by 0.56 Å", "move_over_0.5_Å": "1 O"}, "saddle": {"its_unstable_mode_moves_most": "H", "hydrogen": [{"nearest_O_Å": 0.976, "next_O_Å": 1.78, "between_those_O_Å": 2.54, "nearest_O's_metals": "Ga at 1.85 Å (4 O), In at 2.33 Å (6 O)", "Bader_charge_e": 0.57}], "atoms_within_3.5_Å_of_the_moving_H_xyz": "H 0.00 0.00 0.00; O 0.65 -0.71 0.17; O 0.02 1.74 0.38; Ga 1.44 -0.75 -1.50; In 0.34 0.45 2.17; O -2.08 -1.53 -0.79; O -1.56 -0.25 2.25; In -1.33 2.10 -1.19; O -1.12 0.65 -2.64; O 1.84 0.85 -2.30; O 0.20 -1.73 -2.57; Ga -1.60 -1.12 -2.49; In 2.06 2.43 0.38; In -3.07 -0.53 0.87; O 2.48 -2.18 -0.99", "imaginary_wavenumber_cm⁻¹": 375}, "end": {"hydrogen_is": "a hydroxyl", "hydrogen": [{"nearest_O_Å": 0.983, "next_O_Å": 1.68, "between_those_O_Å": 2.55, "nearest_O's_metals": "In at 2.16 Å (5 O), In at 2.25 Å (6 O), In at 2.47 Å (6 O)", "Bader_charge_e": 0.59}]}, "end_over_the_start_eV": {"r²SCAN": 0.34, "HSE06": 0.35, "DD-PBE0": 0.34, "HISS": 0.32, "HSE06, relaxed": 0.35}, "barrier_eV": {"r²SCAN": 0.57, "HSE06": 0.56, "DD-PBE0": 0.55, "HISS": 0.55, "HSE06, relaxed": 0.56}, "barrier's_range_across_methods": {"eV": 0.02, "percent_of_their_mean": 4}, "zero-point_change_eV": 0.0, "other_saddles_that_slow_it": [{"over_r²SCAN's_highest_eV": {"r²SCAN": -0.02, "HSE06": -0.02, "DD-PBE0": -0.01, "HISS": -0.01}, "imaginary_wavenumber_cm⁻¹": 256, "zero-point_change_eV": -0.08, "prefactor_THz": {"100 °C": 24.0, "250 °C": 11.0, "400 °C": 7.2}}], "rates": {"100 °C": {"prefactor_THz": 5.5, "log10_of_the_rate_per_second": {"r²SCAN": 5.0, "HSE06": 5.1, "DD-PBE0": 5.2, "HISS": 5.2, "HSE06, relaxed": 5.1}, "range_in_decades": 0.2, "H's_rate_over_D's": 1.5}, "250 °C": {"prefactor_THz": 5.6, "log10_of_the_rate_per_second": {"r²SCAN": 7.1, "HSE06": 7.2, "DD-PBE0": 7.3, "HISS": 7.3, "HSE06, relaxed": 7.2}, "range_in_decades": 0.2, "H's_rate_over_D's": 1.5}, "400 °C": {"prefactor_THz": 5.8, "log10_of_the_rate_per_second": {"r²SCAN": 8.3, "HSE06": 8.4, "DD-PBE0": 8.4, "HISS": 8.4, "HSE06, relaxed": 8.4}, "range_in_decades": 0.1, "H's_rate_over_D's": 1.4}}, "notes": ["Its rates, and H's over D's (in r²SCAN), count the other saddle given too, while the barrier and the prefactor beside them are those of r²SCAN's highest alone. A height over it is from single points at both saddles, as the search left them, with spin tested only at a narrow gap. Relaxed HSE06 takes HSE06's."]}, {"hop": "the proton moves to another O", "saddles_on_the_way": 3, "H_moves_Å": [3.84], "film's_change": {"furthest_move": "O by 1.58 Å", "move_over_0.5_Å": "5 O and 5 In", "bonds_broken": "4 In–O and 1 Ga–O", "bonds_made": "7 In–O and 1 Ga–O"}, "saddle": {"its_unstable_mode_moves_most": "H", "hydrogen": [{"nearest_O_Å": 1.194, "next_O_Å": 1.27, "between_those_O_Å": 2.46, "nearest_O's_metals": "Ga at 1.87 Å (4 O), In at 2.25 Å (6 O), In at 2.27 Å (6 O)", "Bader_charge_e": 0.6}], "atoms_within_3.5_Å_of_the_moving_H_xyz": "H 0.00 0.00 0.00; O -1.08 0.23 -0.45; O 1.06 -0.32 0.62; In 0.16 -2.33 0.50; Ga -1.11 -0.50 -2.18; In -0.55 2.44 -0.30; O -0.45 1.71 1.79; O -0.99 -1.07 2.08; O 1.25 1.83 -1.24; Ga 0.61 0.28 2.46; O -0.14 -2.01 -1.67; In -2.26 0.57 1.44; In 2.78 0.62 -0.30; O -0.68 1.02 -3.13", "imaginary_wavenumber_cm⁻¹": 810}, "end": {"hydrogen_is": "a hydroxyl", "hydrogen": [{"nearest_O_Å": 0.974, "next_O_Å": 2.06, "between_those_O_Å": 2.74, "nearest_O's_metals": "Ga at 2.02 Å (6 O), In at 2.21 Å (5 O), In at 2.33 Å (6 O)", "Bader_charge_e": 0.58}]}, "end_over_the_start_eV": {"r²SCAN": 0.27, "HSE06": 0.37, "DD-PBE0": 0.38, "HISS": 0.44, "HSE06, relaxed": 0.36}, "barrier_eV": {"r²SCAN": 0.79, "HSE06": 0.85, "DD-PBE0": 0.87, "HISS": 0.97, "HSE06, relaxed": 0.85}, "barrier's_range_across_methods": {"eV": 0.18, "percent_of_their_mean": 21}, "zero-point_change_eV": -0.1, "other_saddles_that_slow_it": [{"over_r²SCAN's_highest_eV": {"r²SCAN": -0.03, "HSE06": -0.16, "DD-PBE0": -0.19, "HISS": -0.34}, "imaginary_wavenumber_cm⁻¹": 336, "zero-point_change_eV": 0.02, "prefactor_THz": {"100 °C": 0.48, "250 °C": 0.56, "400 °C": 0.6}}], "rates": {"100 °C": {"prefactor_THz": 89.0, "log10_of_the_rate_per_second": {"r²SCAN": 1.4, "HSE06": 2.1, "DD-PBE0": 2.1, "HISS": 0.9, "HSE06, relaxed": 2.1}, "range_in_decades": 1.3, "H's_rate_over_D's": 1.3}, "250 °C": {"prefactor_THz": 37.0, "log10_of_the_rate_per_second": {"r²SCAN": 4.4, "HSE06": 4.9, "DD-PBE0": 4.9, "HISS": 4.2, "HSE06, relaxed": 4.9}, "range_in_decades": 0.7, "H's_rate_over_D's": 1.3}, "400 °C": {"prefactor_THz": 23.0, "log10_of_the_rate_per_second": {"r²SCAN": 6.1, "HSE06": 6.4, "DD-PBE0": 6.5, "HISS": 6.1, "HSE06, relaxed": 6.5}, "range_in_decades": 0.4, "H's_rate_over_D's": 1.3}}, "notes": ["Its rates, and H's over D's (in r²SCAN), count the other saddle given too, while the barrier and the prefactor beside them are those of r²SCAN's highest alone. A height over it is from single points at both saddles, as the search left them, with spin tested only at a narrow gap. Relaxed HSE06 takes HSE06's."]}, {"hop": "the proton moves to another O", "saddles_on_the_way": 1, "H_moves_Å": [1.79], "film's_change": {"furthest_move": "O by 0.39 Å"}, "saddle": {"its_unstable_mode_moves_most": "H", "hydrogen": [{"nearest_O_Å": 1.136, "next_O_Å": 1.44, "between_those_O_Å": 2.58, "nearest_O's_metals": "Ga at 1.92 Å (4 O), Ga at 2.04 Å (5 O), In at 2.30 Å (6 O)", "Bader_charge_e": 0.63}], "atoms_within_3.5_Å_of_the_moving_H_xyz": "H 0.00 0.00 0.00; O -0.67 -0.92 0.06; O 0.89 1.13 -0.10; Ga -2.25 -0.47 -0.93; O 1.73 -1.19 1.51; O -1.91 1.21 -1.51; Ga -1.75 -1.32 1.74; In 0.66 -2.74 0.50; In 2.93 0.36 0.49; Ga 1.40 2.00 -1.80; O -2.98 0.09 0.76; In 0.64 2.83 1.33; O -1.33 2.49 1.52; O 1.45 -2.40 -1.57; O 0.36 0.98 -3.09; O 2.66 0.51 -1.81; In 0.91 -0.03 3.18; In 1.19 -0.89 -3.05; O -1.16 -0.37 3.21; O 2.05 1.50 2.34", "imaginary_wavenumber_cm⁻¹": 584}, "end": {"hydrogen_is": "a hydroxyl", "hydrogen": [{"nearest_O_Å": 0.978, "next_O_Å": 2.33, "between_those_O_Å": 2.8, "nearest_O's_metals": "Ga at 1.94 Å (4 O), Ga at 2.04 Å (5 O), In at 2.33 Å (6 O)", "Bader_charge_e": 0.62}]}, "end_over_the_start_eV": {"r²SCAN": 0.75, "HSE06": 0.83, "DD-PBE0": 0.84, "HISS": 0.93, "HSE06, relaxed": 0.82}, "barrier_eV": {"r²SCAN": 0.97, "HSE06": 1.1, "DD-PBE0": 1.14, "HISS": 1.33, "HSE06, relaxed": 1.11}, "barrier's_range_across_methods": {"eV": 0.35, "percent_of_their_mean": 31}, "zero-point_change_eV": -0.14, "rates": {"100 °C": {"prefactor_THz": 190.0, "log10_of_the_rate_per_second": {"r²SCAN": 1.1, "HSE06": -0.6, "DD-PBE0": -1.1, "HISS": -3.6, "HSE06, relaxed": -0.8}, "range_in_decades": 4.7, "H's_rate_over_D's": 3.2}, "250 °C": {"prefactor_THz": 56.0, "log10_of_the_rate_per_second": {"r²SCAN": 4.4, "HSE06": 3.1, "DD-PBE0": 2.8, "HISS": 1.0, "HSE06, relaxed": 3.0}, "range_in_decades": 3.4, "H's_rate_over_D's": 2.4}, "400 °C": {"prefactor_THz": 30.0, "log10_of_the_rate_per_second": {"r²SCAN": 6.2, "HSE06": 5.2, "DD-PBE0": 4.9, "HISS": 3.5, "HSE06, relaxed": 5.1}, "range_in_decades": 2.6, "H's_rate_over_D's": 2.0}}}]}, {"charge": "−1", "start": {"hydrogen_is": "H on metal", "hydrogen": [{"nearest_O_Å": 2.367, "its_metals": "Ga at 1.60 Å (3 O), In at 1.92 Å (5 O)", "Bader_charge_e": -0.49}]}, "search": "22 relaxations at neighbouring places, 12 NEBs and 17 saddles", "ionising": "It can give electrons to the conduction band, as it becomes a hydroxyl. In r²SCAN the lowest such way found has its top 1.62 eV over the start. That is only an upper bound, and has no rate, since the band lies well over its true edge at this k-point.", "hops": [{"hop": "H moves among the metals", "saddles_on_the_way": 1, "H_moves_Å": [3.25], "film's_change": {"furthest_move": "O by 0.74 Å", "move_over_0.5_Å": "1 O, 2 Ga and 1 In", "bonds_broken": "2 In–O and 1 Ga–O", "bonds_made": "1 In–O and 2 Ga–O"}, "saddle": {"its_unstable_mode_moves_most": "H", "hydrogen": [{"nearest_O_Å": 2.252, "its_metals": "In at 1.77 Å (5 O)", "Bader_charge_e": -0.35}], "atoms_within_3.5_Å_of_the_moving_H_xyz": "H 0.00 0.00 0.00; In -0.29 -1.72 0.28; O -0.16 2.23 -0.31; O -1.08 -0.57 2.15; O 2.02 -1.61 -0.14; O -0.47 -1.77 -1.85; O 2.12 0.79 -1.72; Ga -1.75 -0.44 -2.30; Ga 1.04 2.63 0.99; In 1.30 -1.06 -2.70; Ga 0.04 0.36 3.19; In 3.20 0.04 0.34; O -0.21 0.55 -3.19; O -2.85 -1.37 -0.83; In 0.51 2.42 -2.34; O 0.59 2.04 2.68", "imaginary_wavenumber_cm⁻¹": 187}, "end": {"hydrogen_is": "H on metal", "hydrogen": [{"nearest_O_Å": 2.274, "its_metals": "Ga at 1.76 Å (5 O), In at 1.92 Å (5 O)", "Bader_charge_e": -0.46}]}, "end_over_the_start_eV": {"r²SCAN": 0.53, "HSE06": 0.49, "DD-PBE0": 0.5, "HISS": 0.55, "HSE06, relaxed": 0.5}, "barrier_eV": {"r²SCAN": 1.11, "HSE06": 1.16, "DD-PBE0": 1.18, "HISS": 1.32, "HSE06, relaxed": 1.16}, "barrier's_range_across_methods": {"eV": 0.21, "percent_of_their_mean": 18}, "zero-point_change_eV": -0.07, "rates": {"100 °C": {"prefactor_THz": 180.0, "log10_of_the_rate_per_second": {"r²SCAN": -0.7, "HSE06": -1.4, "DD-PBE0": -1.6, "HISS": -3.5, "HSE06, relaxed": -1.4}, "range_in_decades": 2.8, "H's_rate_over_D's": 1.5}, "250 °C": {"prefactor_THz": 120.0, "log10_of_the_rate_per_second": {"r²SCAN": 3.4, "HSE06": 2.9, "DD-PBE0": 2.8, "HISS": 1.4, "HSE06, relaxed": 3.0}, "range_in_decades": 2.0, "H's_rate_over_D's": 1.3}, "400 °C": {"prefactor_THz": 100.0, "log10_of_the_rate_per_second": {"r²SCAN": 5.7, "HSE06": 5.3, "DD-PBE0": 5.2, "HISS": 4.2, "HSE06, relaxed": 5.4}, "range_in_decades": 1.5, "H's_rate_over_D's": 1.3}}}, {"hop": "from H on metal to a hydroxyl", "saddles_on_the_way": 1, "H_moves_Å": [1.97], "film's_change": {"furthest_move": "O by 1.26 Å", "move_over_0.5_Å": "2 O and 1 In", "bonds_broken": "3 In–O", "bonds_made": "2 In–O"}, "saddle": {"its_unstable_mode_moves_most": "H", "hydrogen": [{"nearest_O_Å": 1.277, "next_O_Å": 2.53, "between_those_O_Å": 3.2, "nearest_O's_metals": "Ga at 1.86 Å (5 O), In at 2.21 Å (5 O), In at 2.53 Å (5 O)", "Bader_charge_e": 0.01}], "atoms_within_3.5_Å_of_the_moving_H_xyz": "H 0.00 0.00 0.00; O 0.22 -0.98 -0.79; Ga -0.78 0.71 1.52; In 1.89 0.78 -0.05; Ga 0.98 -2.20 0.39; O -2.35 -0.15 0.91; In -1.92 -1.54 -0.71; O 2.15 -0.84 1.30; O 1.31 2.76 -0.19; O -0.21 0.04 3.13; O -0.92 2.59 1.63; O 0.42 1.42 -2.87; Ga -0.53 3.24 -0.05; O 3.08 -0.37 -1.30; O -1.73 2.64 -1.30; O 0.47 -2.75 2.00; O -1.97 -0.99 -2.68", "imaginary_wavenumber_cm⁻¹": 1303}, "end": {"hydrogen_is": "a hydroxyl", "hydrogen": [{"nearest_O_Å": 0.973, "next_O_Å": 2.31, "between_those_O_Å": 3.11, "nearest_O's_metals": "Ga at 1.90 Å (4 O), In at 2.36 Å (5 O)", "Bader_charge_e": 0.57}], "trapped_electrons": {"of_the_highest_filled_level": "Ga with 3 O has 19% (and gains 0.52 e), In with 4 O has 18% (and gains 0.59 e)", "closest_of_those_metals": "Ga–In at 2.73 Å, against 4.14 in the perfect film"}}, "end_over_the_start_eV": {"r²SCAN": 0.72, "HSE06": 0.63, "DD-PBE0": 0.65, "HISS": 0.82, "HSE06, relaxed": 0.62}, "barrier_eV": {"r²SCAN": 1.42, "HSE06": 1.5, "DD-PBE0": 1.56, "HISS": 1.86, "HSE06, relaxed": 1.47}, "barrier's_range_across_methods": {"eV": 0.44, "percent_of_their_mean": 28}, "zero-point_change_eV": -0.11, "rates": {"100 °C": {"prefactor_THz": 5000.0, "log10_of_the_rate_per_second": {"HSE06": -4.5, "DD-PBE0": -5.4, "HISS": -9.4, "HSE06, relaxed": -4.1}, "range_in_decades": 5.3, "H's_rate_over_D's": 4.7}, "250 °C": {"prefactor_THz": 1200.0, "log10_of_the_rate_per_second": {"HSE06": 0.6, "DD-PBE0": 0.0, "HISS": -2.8, "HSE06, relaxed": 1.0}, "range_in_decades": 3.8, "H's_rate_over_D's": 2.4}, "400 °C": {"prefactor_THz": 690.0, "log10_of_the_rate_per_second": {"HSE06": 3.6, "DD-PBE0": 3.2, "HISS": 0.9, "HSE06, relaxed": 3.9}, "range_in_decades": 2.9, "H's_rate_over_D's": 1.9}}, "notes": ["At the saddle, in r²SCAN, the highest filled level lies over the conduction edge or within 0.3 eV of it, so in a larger cell the band may take its electrons."]}]}], "note_on_the_runs": "A run of rough relaxations has up to four, with the time of all and the steps of the longest.", "run_times": ["rough r²SCAN relaxations of a search, in our DFT code, 11 runs (181 atoms): 55 to 611 s each on 8 vCPUs (AMD EPYC).", "rough r²SCAN bands, with their saddles and descents, in our DFT code, 51 runs (181 atoms): 175 to 2,453 s each on 8 vCPUs (AMD EPYC, Intel Xeon).", "r²SCAN saddle search and single point, in our DFT code, 6 runs (181 atoms): 328 to 890 s each on 8 vCPUs (AMD EPYC, Intel Xeon).", "single points in HSE06, DD-PBE0, HISS, with the search for lower states, in our DFT code, 9 runs (181 atoms): 39 to 102 s each on one H200.", "HSE06 saddle search and single point, in our DFT code, 5 runs (181 atoms): 29 to 44 s each on one H200.", "r²SCAN relaxation and single point, in our DFT code, 5 runs (181 atoms): 229 to 382 s each on 8 vCPUs (AMD EPYC).", "HSE06 relaxation and single point, in our DFT code, 5 runs (181 atoms): 21 to 31 s each on one H200.", "the whole cell's rough r²SCAN force constants, by finite differences, in our DFT code, 7 runs (181 atoms): 191 to 224 s each on one H200.", "single points in HSE06, DD-PBE0, HISS, with the search for lower states, in our DFT code (181 atoms): 39 s on one H100.", "the whole cell's rough r²SCAN force constants, by finite differences, in our DFT code, 2 runs (181 atoms): 221 to 280 s each on one H100.", "single points in r²SCAN, HSE06, DD-PBE0, HISS, with the search for lower states, in our DFT code, 4 runs (181 atoms): 42 to 56 s each on one H100."]}